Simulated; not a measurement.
{"formula": "Ni3AsS", "space_group": "Pmc2_1", "property": "Bader charges", "method": {"name": "r²SCAN, with Bader's analysis of the density", "program": "our DFT code", "known_error": "In our tests on over 100 crystals, our DFT code's and VASP's mean charges of an element differed by 0.01 e in the median, and by about 0.3 e at most, in perchlorates, where our DFT code's match a calculation with all the electrons."}, "notes": ["A Bader charge is not an oxidation state: in a salt it's usually smaller, and in an alloy it also counts how the atoms share the space.", "Our own script averages the atoms' charges, and gives any maximum of the density on a bond between two like atoms of a non-metal or metalloid to those atoms.", "Electrons between the atoms, as in an electride, count as an atom's unless the density has a maximum there."], "structure": {"cell": {"a": 3.645, "b": 6.471, "c": 5.835}, "sites": [["Ni", "2a", 0, 0.0876, 0], ["Ni", "2a", 0, 0.3178, 0.4043], ["Ni", "2b", 0.5, 0.1955, 0.672], ["As", "2b", 0.5, 0.1469, 0.2652], ["S", "2a", 0, 0.3646, 0.7763]], "relaxed_in": "r²SCAN", "starting_structure": "a calculated one from the Alexandria database"}, "values": {"mean_charges_e": {"Ni": 0.28, "As": -0.2, "S": -0.63}, "mean_basin_volumes_Å3": {"Ni": 11.2, "As": 16.9, "S": 18.4}}, "ground_state": {"method": "r²SCAN", "program": "our DFT code", "energy_above_hull_meV_per_atom": 42, "magnetic_order": "none"}, "run_times": {"this_property": ["Our DFT code, r²SCAN single point with Bader charges (10 atoms, 660 k-points): 66 s on 4 vCPUs (AMD EPYC)."]}}